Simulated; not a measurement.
{"formula": "Cr2AlC", "space_group": "P6_3/mmc", "property": "sound speeds, the Debye temperature, and rough estimates of the thermal conductivity", "method": {"name": "Christoffel's equation for sound, starting from the crystal as relaxed in SCAN", "program": "VASP 6.6.1", "run_in": "SCAN", "by_quantity": ["Debye temperature, longitudinal speed of sound, transverse speed of sound: SCAN, from the elastic constants"], "in_general": "The elastic constants, from strained cells in the ground state's own method, give the speeds and the Debye temperature. Cahill's model gives the conductivity of a glass, and Slack's formula a rough one for the crystal, with no scattering calculated and the anharmonicity guessed from Poisson's ratio. In our test on 51 measured crystals, with r²SCAN's elastic constants, Slack's was typically off by a factor of 2.6, either way. The ground state's own program gives the stresses. Our own scripts fit the elastic constants to them, and apply the published formulas."}, "values": {"longitudinal_sound_speed_of_a_polycrystal_in_km/s": 8.11, "shear_sound_speed_of_a_polycrystal_in_km/s": 5.02, "Debye_mean_of_the_sound_speeds_in_km/s": 5.54, "highest_sound_speed_in_any_direction_in_km/s": 8.18, "lowest_sound_speed_in_any_direction_in_km/s": 4.92, "acoustic_impedance_of_a_polycrystal_in_MRayl": 43.1, "Debye_temperature_from_the_elastic_constants_in_K": 738, "least_lattice_thermal_conductivity_at_300_K_by_Cahill's_model_in_W/(m_K)": 1.49, "lattice_thermal_conductivity_at_300_K_by_Slack's_formula_in_W/(m_K)": null}, "structure": {"cell": {"a": 2.846, "c": 12.735}, "sites": [["Cr", "4f", "1/3", "2/3", 0.586], ["Al", "2c", "1/3", "2/3", 0.25], ["C", "2a", 0, 0, 0]], "relaxed_in": "SCAN", "starting_structure": "a calculated one from the Materials Project"}, "notes_on_the_results": {"notes": ["Sound, from the elastic constants by VASP's SCAN: in a polycrystal 8.11 km/s lengthwise and 5.02 in shear, from a bulk modulus of 171 GPa, a shear modulus of 134 GPa and a density of 5.32 g/cm³. Its acoustic impedance is 43.1 MRayl.", "The three waves' speeds in km/s are 8.18, 5.18 and 4.92 along a; 8.04, 4.92 and 4.92 along c. Over all directions they range from 4.92 to 8.18.", "Debye temperature: 738 K, from a mean speed of 5.54 km/s, which is over the single crystal's directions and weights the slowest waves most.", "Cahill's model gives 1.49 W/(m K) at 300 K for the conductivity that its lattice would have as a glass, which is roughly the least that it could have.", "In SCAN it is a metal, whose electrons carry and scatter heat, so Slack's estimate is left out."]}, "run_times": {"this_calculation": ["The learned potential PET-OMat, finite-difference Hessian to precondition DFT's relaxation, 7 runs (16 atoms): 12 to 15 s each on 4 vCPUs (Intel Xeon), summing to 94 s.", "VASP, SCAN relaxation in a fixed cell for the elastic constants, 7 runs (16 atoms, 1,200 k-points, spin-polarised): from 88 min to 3.4 h (both of those: 4 steps) on 32 vCPUs, summing to 17 h.", "Together these used 548 vCPU-hours."]}}